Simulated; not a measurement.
{"formula": "AgZnPS4", "space_group": "Pna2_1", "property": "Seebeck coefficient against doping and temperature", "of": {"carriers": "electrons"}, "method": {"name": "Boltzmann equation at a constant relaxation time, on HSE06's bands with spin–orbit coupling, as our own script fitted them to its levels and r²SCAN's", "program": "The DFT code and BoltzTraP2 26.3.1", "known_error": "In our only tests with gaps over 1 eV in r²SCAN, on three oxides and TiCoSb, whose gaps reach 2.2 eV, it fell short of all 14 measured coefficients, typically by a third. Our checks add no k-points between the lines that a note describes, so a value can occasionally be off by several times what they show, above all where many bands cross near an edge, as in a supercell."}, "notes": ["Each mass is that of one parabolic band with as many electrons and the same conductivity or Seebeck coefficient.", "The values without an axis are for grains of all orientations side by side.", "While one sign of carrier conducts, the coefficient depends on how the relaxation time changes with energy, and not on its length. The second set of values has scattering in proportion to the density of states, which in doped crystals missed measurements by more, nearly always falling short, and sometimes had the wrong sign.", "Doping only moves the Fermi level in the static crystal's bands, which is crude at 10²¹ per cm³. Phonon drag and polarons are left out, and whether the crystal can be so doped or so heated isn't calculated.", "The remaining notes are on the crystal's structure and ground state.", "r²SCAN puts Cu's and Ag's filled d levels too high, so such a compound's gap is typically 0.6 to 1.1 eV too narrow, and can close."], "values": {"net_doping_per_cm3": [1e+18, 1e+19, 1e+20, 1e+21], "seebeck_coefficient_microvolt_per_K": {"300 K": [-570, -374, -192, -68], "600 K": [-676, -478, -285, -114], "900 K": [-727, -528, -332, -145]}, "seebeck_coefficient_with_scattering_by_density_of_states_microvolt_per_K": {"300 K": [-504, -308, -130, -32], "600 K": [-604, -406, -215, -64], "900 K": [-662, -464, -269, -95]}, "seebeck_coefficient_by_axis_microvolt_per_K": {"a": {"300 K": [-567, -370, -184, null], "600 K": [-656, -458, -263, -93], "900 K": [-705, -507, -310, -126]}, "b": {"300 K": [-571, -374, -191, -69], "600 K": [-675, -477, -283, -111], "900 K": [-723, -524, -328, -139]}, "c": {"300 K": [-574, -378, -202, -81], "600 K": [-698, -500, -307, -132], "900 K": [-749, -551, -354, -164]}}, "conductivity_over_relaxation_time_1e18_per_ohm_m_s": {"300 K": [0.025, 0.25, 2.4, 21], "600 K": [0.022, 0.22, 2.2, 19], "900 K": [0.019, 0.19, 1.9, 16]}, "conductivity_over_relaxation_time_by_axis_1e18_per_ohm_m_s": {"a": {"300 K": [0.024, 0.24, 2.3, null], "600 K": [0.019, 0.19, 1.8, 13], "900 K": [0.015, 0.15, 1.4, 11]}, "b": {"300 K": [0.032, 0.31, 3.0, 26], "600 K": [0.028, 0.27, 2.7, 23], "900 K": [0.023, 0.23, 2.3, 20]}, "c": {"300 K": [0.02, 0.2, 1.9, 21], "600 K": [0.019, 0.19, 1.9, 20], "900 K": [0.019, 0.19, 1.9, 18]}}, "fermi_level_above_the_conduction_band_bottom_eV": {"300 K": [-0.1, -0.04, 0.03, 0.16], "600 K": [-0.27, -0.15, -0.03, 0.14], "900 K": [-0.47, -0.29, -0.11, 0.11]}, "conductivity_mass_in_electron_masses": {"300 K": [1.1, 1.1, 1.2, 1.3], "600 K": [1.3, 1.3, 1.3, 1.5], "900 K": [1.5, 1.5, 1.5, 1.7]}, "seebeck_mass_in_electron_masses": {"300 K": [1.8, 1.8, 1.9, 2.3], "600 K": [2.1, 2.1, 2.1, 2.1], "900 K": [2.0, 2.0, 2.0, 1.9]}, "highest_power_factor_over_relaxation_time_1e10_W_per_m_K2_s": {"300 K": 11, "600 K": 26, "900 K": 36}, "doping_at_that_power_factor_per_cm3": {"300 K": 5e+20, "600 K": 6e+20, "900 K": 7e+20}, "seebeck_coefficient_at_that_power_factor_microvolt_per_K": {"300 K": -96, "600 K": -154, "900 K": -175}, "with_a_coefficient_of_at_least_100_microvolt_per_K": {"highest_power_factor_over_relaxation_time_1e10_W_per_m_K2_s": {"300 K": 11}, "doping_at_that_power_factor_per_cm3": {"300 K": 5e+20}, "seebeck_coefficient_at_that_power_factor_microvolt_per_K": {"300 K": -101}}, "gap_of_these_bands_eV": 3.39}, "structure": {"cell": {"a": 12.589, "b": 7.609, "c": 6.117}, "sites": [["Ag", "4a", 0.0731, 0.2195, 0], ["Zn", "4a", 0.1589, 0.4846, 0.4966], ["P", "4a", 0.0952, 0.7314, 0.9945], ["S", "4a", 0.0624, 0.2326, 0.4133], ["S", "4a", 0.113, 0.7482, 0.3295], ["S", "4a", 0.168, 0.9465, 0.8549], ["S", "4a", 0.1696, 0.5099, 0.881]], "relaxed_in": "r²SCAN", "starting_structure": "a measured one from the Crystallography Open Database"}, "ground_state": {"method": "r²SCAN", "program": "dft", "energy_above_hull_meV_per_atom": 0, "magnetic_order": "none"}, "notes_on_the_results": {"notes": ["The bands are r²SCAN's, corrected by a fit to HSE06's own levels at 35 k-points. Near the edges the fit misses a point that is left out of it by about 2 meV, on average.", "The bands have a gap of 3.39 eV, against a gap of 2.63 eV in r²SCAN with spin–orbit coupling.", "The sums count the calculated bands' states within 1.2 eV of the band edges, with BoltzTraP2's limit on the Fermi function's argument (fd._FD_XMAX) set to 60. For the second set, our script finds the mean squared velocity at each energy in bins of 0.005 meV, on up to eight randomly shifted k-meshes.", "BoltzTraP2 interpolated the bands from 266 k-points that symmetry leaves distinct, and misses further points near the edges by about 3 meV. The crystal's lattice planes lie up to 12.6 Å apart, so each k-point near a band edge was put on a line of 12 across the zone, at right angles to those planes. As a check, the sums were repeated with lines of half as many, and with a Fourier series that is smoother from one line to the next, each time with other random shifts. That changes the given tables of Seebeck coefficients and conductivities by 5% or less, with a coefficient's size taken as at least 86 μV/K and at most 500. Any that it changes by over 5%, or doesn't give, is null, as is an axis's coefficient wherever its conductivity is. So is any mass or power factor that rests on one, or itself changes by over 10%, or whose best doping isn't settled.", "The highest power factor is sought among the dopings of 10¹⁷ to 10²¹ per cm³ that give the coefficient the carriers' own sign, and leave the Fermi level within 0.5 eV of the gap. At 300 K its coefficient is under 100 μV/K in size, so the carriers' own conduction of heat would leave a poor thermoelectric."]}, "run_times": {"this_property": ["r²SCAN+SOC single point with band energies, 7 runs (28 atoms, 18 k-points): from 25 s (bands at 4 k-points) to 1.7 min (bands at 43 k-points) on 16 vCPUs (AMD EPYC), summing to 7.3 min.", "Gaussian-process model of a hybrid's correction to the bands, 3 runs: 1 to 2 s each on 4 vCPUs (AMD EPYC), summing to 5 s.", "HSE06+SOC single point with band energies, 5 runs (28 atoms, 8 k-points, bands at 6 k-points, light settings): 3.0 to 4.1 min each on 32 vCPUs (AMD EPYC), summing to 18 min.", "r²SCAN+SOC single point with band energies, 3 runs (28 atoms, 18 k-points): from 4.2 min (bands at 48 k-points) to 4.5 min (bands at 47 k-points) on 16 vCPUs (Intel Xeon), summing to 13 min.", "BoltzTraP2, band interpolation and Boltzmann transport, 3 runs (28 atoms, 50 bands): from 23 s (266 irreducible k-points) to 24 s (164 irreducible k-points) on 4 vCPUs (AMD EPYC), summing to 70 s.", "Together these used 15 vCPU-hours."]}}